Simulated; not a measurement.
{"material": "amorphous SiO₂/largely crystalline HfO₂ with an oxide layer of 75% Ba and 25% Ag", "family": "dipole layers between amorphous silica and largely crystalline hafnia", "design": {"dopant": "Ba", "codopant": "Ag", "share": 25}, "added_cations_1e14_per_cm2": {"Ag": 1.81, "Ba": 5.44}, "method": "Learned potentials made this structure. NEP89 quenched the two films, and PET-MAD relaxed them, and then, with every mass set to 25 u, melted the middle of the stack at 5000 K, held it at 3200 K for 4.5 ps, cooled it to 1400 K in 9 ps and then to 100 K, and relaxed it. r²SCAN at 500 eV (PAW, Γ point, dipole correction) then relaxed it for up to 12 steps, towards 0.12 eV/Å. Atoms tagged 0 stayed where the potentials put them, and those tagged 2 moved as one body. The undoped stacks' and crystalline oxides' values were calculated beforehand in the DFT code, with the same PAW files. A threshold shift is the vacuum step of a blank, which is the same stack with a layer of HfO₂, less this stack's.", "check_against_measurements": "This method missed its check: for six elements, differences between mean shifts were 0.32 V off, where 0.25 was allowed and predicting no change gives 0.44. That supports a large change's direction, and not its size. The other quantities are unchecked. No measured shift was compared for Ag. No measured shift was compared for Ba.", "limits": "There is no silicon channel, gate metal or fixed charge, and the layer was put at the interface by hand. The potentials have no explicit long-range electrostatics. PET-MAD's energies favour large dipoles more than r²SCAN's do, so it probably exaggerates differences between layers. The slab's free faces can set its gap. The melt's height is fixed by an assumed volume for each oxide, which the added thickness mostly repeats.", "note": "This is one small glass. Its step scatters from glass to glass by 0.6 to 1.2 V, depending on the layer, so only the mean of many is a prediction. A state's shares are as the DFT code divides it among the atoms, and another division would give other shares.", "zero_of_the_shifts": "The blank only adds HfO₂ to HfO₂, which should shift nothing, yet its vacuum step lies 0.26 ± 0.05 V from that of the stack with no layer, for an unknown cause. So the zero of these shifts is unsure by about that much, and those from the blank were mostly more negative than the measured ones.", "threshold_shift_of_all_cells_V": {"mean": -1.365, "standard_error": 0.095, "cells": 126, "mean_from_the_stack_with_no_layer": -1.102}, "r2SCAN": {"vacuum_step_hafnia_less_silica_eV": -0.536, "slab_gap_eV": 3.199, "highest_filled_state_shares": {"O": 0.49, "Si": 0.0, "Hf": 0.02, "Ba": 0.03, "Ag": 0.46}, "lowest_empty_state_shares": {"O": 0.54, "Si": 0.04, "Hf": 0.04, "Ba": 0.18, "Ag": 0.21}, "threshold_shift_V": -1.392, "largest_force_left_eV_per_angstrom": 0.107, "dopants": {"Ag": {"effective_coordination_number": 2.03, "oxygen_bond_angstrom": 2.076, "share_of_its_oxygens_on_Si": 0.0, "share_of_its_oxygens_on_Hf": 0.75}, "Ba": {"effective_coordination_number": 4.26, "oxygen_bond_angstrom": 2.603, "share_of_its_oxygens_on_Si": 0.35, "share_of_its_oxygens_on_Hf": 0.59}}, "Si_O_Si_bridges": 46, "oxygens_on_one_Si": 4, "O_O_bonds": 0}, "structure_from_the_learned_potentials": {"cell_angstrom": [10.5, 10.5, 29.0], "elements": "O O O O Si O O Si Si Si O O Si O O O O Si Si O O O O O Si Si O Si O O O O O Si Si Si O Si Si Si Si O O O O O O Si O O O O O O O O O O Si Si Si O O Si O O Si O O O Si O O O O O Hf O O Hf O O O O Hf O O O O O O O Hf O Hf O Hf O O Hf O O Hf Hf Hf Hf O Hf Hf O O Hf O O Hf O O O O O O Hf Hf O Hf O O O O O Hf Hf Hf O O Hf O Hf O O Hf O O O O Ba Ba Ba O O O O Ba Ag O O Ag Ba Ba", "tags": "101101000001100010010001011001010111111110001101100101011110111010010001211112222122122111112211122211121112211212122121211121121212222212211222111111111111111", "positions_angstrom": [[1.903, 6.018, 10.559], [8.428, 9.501, 7.167], [1.271, 2.587, 9.302], [0.198, 6.175, 12.569], [6.46, 1.243, 5.69], [8.7, 7.701, 11.706], [7.334, 5.438, 5.407], [0.918, 10.482, 6.205], [5.293, 10.36, 7.935], [8.407, 6.592, 5.866], [3.147, 2.494, 5.774], [8.451, 5.123, 12.277], [7.359, 8.075, 10.884], [2.041, 4.934, 5.744], [6.105, 4.55, 7.657], [6.341, 0.931, 7.283], [5.098, 10.24, 9.53], [0.314, 2.493, 8.017], [7.405, 8.448, 7.862], [1.573, 0.096, 9.882], [0.814, 1.424, 6.927], [8.409, 8.034, 5.035], [5.873, 8.886, 7.474], [4.682, 5.102, 9.964], [0.693, 5.272, 6.611], [5.238, 10.182, 11.13], [5.516, 1.248, 11.546], [3.574, 0.929, 5.819], [9.287, 2.164, 8.41], [5.289, 2.663, 9.324], [3.861, 0.274, 7.294], [3.904, 9.683, 11.87], [2.281, 0.068, 5.307], [0.65, 9.578, 9.007], [1.8, 6.215, 12.2], [9.413, 6.225, 11.594], [5.741, 4.975, 12.442], [0.825, 6.509, 9.428], [9.06, 1.105, 9.628], [7.179, 4.136, 12.458], [3.728, 8.256, 12.664], [7.872, 6.982, 7.358], [10.147, 10.115, 5.256], [5.003, 0.852, 5.02], [6.463, 9.209, 11.645], [0.766, 8.107, 9.617], [0.218, 3.897, 7.276], [6.354, 2.11, 10.407], [4.314, 8.343, 14.128], [9.927, 5.966, 5.84], [1.153, 6.205, 7.839], [6.628, 6.659, 10.648], [7.592, 0.254, 5.03], [2.16, 7.777, 12.701], [3.555, 4.084, 7.784], [7.479, 1.057, 9.915], [4.348, 7.104, 11.687], [7.134, 3.347, 11.034], [1.147, 1.546, 10.568], [6.264, 4.364, 6.025], [5.302, 5.936, 11.191], [9.66, 10.167, 9.24], [9.884, 5.949, 10.045], [4.898, 4.13, 8.698], [9.991, 1.538, 10.909], [6.743, 2.852, 5.576], [3.355, 4.049, 6.158], [1.914, 2.0, 11.835], [0.94, 9.397, 7.409], [4.732, 4.597, 5.47], [8.635, 9.6, 5.558], [7.63, 8.622, 9.426], [4.589, 9.557, 22.164], [0.778, 9.632, 17.924], [0.5, 2.66, 18.114], [6.202, 8.113, 19.517], [9.736, 4.301, 18.276], [7.358, 0.81, 23.924], [2.06, 9.555, 21.958], [0.818, 2.557, 23.546], [7.358, 7.813, 23.936], [8.47, 6.243, 18.206], [7.357, 4.306, 23.93], [4.914, 4.311, 23.972], [4.546, 0.9, 18.539], [4.914, 7.805, 23.975], [4.593, 2.559, 22.159], [8.586, 7.828, 20.366], [8.583, 0.816, 20.358], [8.214, 4.314, 20.119], [3.162, 4.301, 20.259], [5.689, 2.887, 18.81], [6.063, 2.558, 23.553], [9.836, 9.556, 22.167], [4.276, 4.313, 18.419], [3.094, 6.071, 18.248], [7.306, 2.376, 19.866], [4.916, 0.81, 23.975], [7.309, 6.066, 21.975], [6.061, 9.557, 23.556], [1.942, 1.656, 14.576], [3.206, 7.749, 20.332], [9.946, 0.826, 18.01], [0.812, 6.058, 23.549], [1.726, 2.555, 19.853], [1.927, 9.598, 19.75], [0.579, 4.3, 20.032], [3.475, 7.807, 22.444], [6.057, 6.058, 23.556], [0.482, 5.94, 18.092], [8.618, 9.548, 18.185], [8.722, 7.809, 22.457], [3.162, 2.483, 18.342], [7.307, 9.559, 21.971], [7.342, 6.251, 19.812], [4.592, 6.059, 22.156], [10.17, 4.311, 23.977], [3.574, 9.553, 18.446], [2.111, 7.81, 23.922], [5.568, 5.714, 19.09], [9.838, 6.061, 22.163], [1.723, 6.029, 19.804], [7.541, 9.573, 19.881], [3.238, 0.839, 20.327], [3.478, 4.308, 22.441], [5.395, 0.72, 16.781], [0.73, 0.779, 19.836], [2.064, 2.56, 21.958], [6.134, 0.55, 19.706], [2.111, 4.304, 23.915], [4.472, 7.615, 18.658], [3.48, 0.808, 22.441], [8.726, 4.31, 22.456], [10.171, 0.809, 23.975], [9.84, 2.561, 22.163], [0.816, 9.555, 23.548], [0.752, 7.861, 19.75], [8.728, 0.809, 22.453], [2.111, 0.805, 23.912], [8.44, 2.388, 18.246], [9.979, 7.845, 18.059], [2.062, 6.064, 21.962], [10.169, 7.806, 23.98], [7.313, 2.563, 21.969], [10.148, 7.948, 16.096], [6.343, 9.173, 15.644], [3.711, 2.769, 13.201], [1.285, 9.767, 15.295], [2.585, 5.155, 13.083], [7.293, 3.201, 13.713], [9.869, 0.85, 16.078], [4.513, 4.254, 16.464], [3.26, 6.22, 15.494], [2.464, 2.238, 16.406], [9.341, 4.09, 16.293], [4.939, 7.64, 16.786], [9.651, 6.008, 15.546], [6.811, 2.948, 16.201], [10.218, 2.724, 14.183]]}, "structure_after_r2SCAN": {"cell_angstrom": [10.5, 10.5, 29.0], "elements": "O O O O Si O O Si Si Si O O Si O O O O Si Si O O O O O Si Si O Si O O O O O Si Si Si O Si Si Si Si O O O O O O Si O O O O O O O O O O Si Si Si O O Si O O Si O O O Si O O O O O Hf O O Hf O O O O Hf O O O O O O O Hf O Hf O Hf O O Hf O O Hf Hf Hf Hf O Hf Hf O O Hf O O Hf O O O O O O Hf Hf O Hf O O O O O Hf Hf Hf O O Hf O Hf O O Hf O O O O Ba Ba Ba O O O O Ba Ag O O Ag Ba Ba", "tags": "101101000001100010010001011001010111111110001101100101011110111010010001211112222122122111112211122211121112211212122121211121121212222212211222111111111111111", "positions_angstrom": [[1.912, 5.974, 10.544], [8.428, 9.501, 7.167], [1.268, 2.592, 9.301], [0.202, 6.164, 12.54], [6.46, 1.243, 5.69], [8.702, 7.71, 11.709], [7.334, 5.438, 5.407], [0.918, 10.482, 6.205], [5.293, 10.36, 7.935], [8.407, 6.592, 5.866], [3.147, 2.494, 5.774], [8.463, 5.13, 12.216], [7.37, 8.076, 10.873], [2.041, 4.934, 5.744], [6.105, 4.55, 7.657], [6.341, 0.931, 7.283], [5.097, 10.234, 9.522], [0.314, 2.493, 8.017], [7.405, 8.448, 7.862], [1.588, 0.11, 9.877], [0.814, 1.424, 6.927], [8.409, 8.034, 5.035], [5.873, 8.886, 7.474], [4.695, 5.108, 9.966], [0.693, 5.272, 6.611], [5.248, 10.176, 11.12], [5.554, 1.235, 11.532], [3.574, 0.929, 5.819], [9.287, 2.164, 8.41], [5.287, 2.661, 9.321], [3.861, 0.274, 7.294], [3.911, 9.675, 11.839], [2.281, 0.068, 5.307], [0.676, 9.578, 9.016], [1.799, 6.214, 12.186], [9.425, 6.235, 11.57], [5.808, 4.957, 12.421], [0.845, 6.51, 9.428], [9.072, 1.091, 9.619], [7.242, 4.103, 12.426], [3.686, 8.26, 12.642], [7.872, 6.982, 7.358], [10.147, 10.115, 5.256], [5.003, 0.852, 5.02], [6.471, 9.206, 11.638], [0.828, 8.109, 9.62], [0.218, 3.897, 7.276], [6.376, 2.096, 10.381], [4.166, 8.418, 14.141], [9.927, 5.966, 5.84], [1.153, 6.205, 7.839], [6.635, 6.669, 10.607], [7.592, 0.254, 5.03], [2.131, 7.8, 12.564], [3.555, 4.084, 7.784], [7.486, 1.032, 9.882], [4.41, 7.094, 11.759], [7.165, 3.33, 10.994], [1.151, 1.553, 10.574], [6.264, 4.364, 6.025], [5.337, 5.933, 11.197], [9.678, 10.153, 9.232], [9.883, 5.99, 10.014], [4.898, 4.13, 8.698], [9.996, 1.527, 10.896], [6.743, 2.852, 5.576], [3.355, 4.049, 6.158], [1.902, 2.006, 11.852], [0.94, 9.397, 7.409], [4.732, 4.597, 5.47], [8.635, 9.6, 5.558], [7.645, 8.632, 9.419], [5.027, 9.547, 22.167], [1.259, 9.645, 17.939], [0.904, 2.653, 18.144], [6.682, 8.108, 19.41], [10.142, 4.278, 18.306], [7.796, 0.801, 23.926], [2.498, 9.545, 21.96], [1.256, 2.547, 23.549], [7.796, 7.803, 23.938], [8.937, 6.282, 18.203], [7.796, 4.296, 23.933], [5.353, 4.301, 23.975], [4.968, 0.918, 18.546], [5.352, 7.795, 23.978], [5.031, 2.549, 22.162], [9.021, 7.814, 20.389], [9.026, 0.8, 20.353], [8.648, 4.304, 20.072], [3.592, 4.294, 20.276], [6.103, 2.884, 18.82], [6.501, 2.548, 23.555], [10.274, 9.547, 22.17], [4.689, 4.315, 18.442], [3.509, 6.059, 18.296], [7.733, 2.347, 19.854], [5.354, 0.8, 23.978], [7.747, 6.056, 21.977], [6.5, 9.547, 23.558], [2.272, 1.749, 14.565], [3.669, 7.754, 20.33], [10.369, 0.803, 18.036], [1.251, 6.048, 23.551], [2.143, 2.541, 19.872], [2.395, 9.592, 19.748], [0.992, 4.279, 20.08], [3.913, 7.798, 22.446], [6.495, 6.048, 23.558], [0.937, 5.868, 18.109], [9.125, 9.499, 18.199], [9.16, 7.799, 22.46], [3.57, 2.484, 18.36], [7.746, 9.549, 21.973], [7.791, 6.258, 19.789], [5.03, 6.05, 22.158], [10.608, 4.301, 23.98], [4.037, 9.555, 18.452], [2.549, 7.801, 23.924], [6.013, 5.717, 19.056], [10.276, 6.051, 22.165], [2.15, 5.992, 19.837], [8.005, 9.548, 19.871], [3.69, 0.835, 20.328], [3.916, 4.299, 22.443], [5.715, 0.767, 16.735], [1.176, 0.761, 19.86], [2.503, 2.55, 21.96], [6.599, 0.525, 19.634], [2.549, 4.295, 23.918], [4.91, 7.594, 18.639], [3.918, 0.798, 22.444], [9.164, 4.3, 22.458], [10.609, 0.799, 23.978], [10.278, 2.551, 22.166], [1.254, 9.545, 23.55], [1.211, 7.84, 19.735], [9.166, 0.799, 22.455], [2.549, 0.796, 23.914], [8.837, 2.338, 18.23], [10.503, 7.825, 18.041], [2.5, 6.054, 21.965], [10.607, 7.796, 23.982], [7.751, 2.554, 21.972], [10.942, 7.803, 16.118], [6.33, 9.236, 15.442], [3.82, 2.876, 13.094], [1.786, 9.84, 15.337], [2.599, 5.202, 13.107], [7.385, 3.161, 13.669], [10.285, 0.831, 16.109], [4.828, 4.288, 16.487], [3.3, 6.196, 15.647], [2.889, 2.366, 16.369], [9.666, 4.088, 16.326], [5.196, 7.619, 16.724], [10.112, 5.966, 15.535], [7.143, 3.013, 16.215], [10.499, 2.648, 14.236]]}, "run_times": ["melt and quench of 2 cells with the learned potential PET-MAD, 64 runs (159 atoms): 2,078 to 5,082 s each on 4 vCPUs (AMD EPYC, Intel Xeon).", "r²SCAN relaxation, 126 runs (159 atoms): 127 to 819 s each on 16 vCPUs (AMD EPYC, Intel Xeon).", "HSE06 single point, 4 runs (159 atoms): 568 to 1,014 s each on 16 vCPUs (AMD EPYC, Intel Xeon)."]}